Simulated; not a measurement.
{"material": "amorphous Hf₇₆Al₂₄ oxynitride with 50% N", "nominal_atomic_percent": {"Al": 9.58, "Hf": 30.35, "N": 30.03, "O": 30.03}, "how_its_cells_were_made": "The learned potential PET-MAD-S 1.6 cooled 6 melts of about 98 atoms (starting temperature 4300 to 4500 K) at 95 to 99 K/ps, with its pressure corrected to DFT's, to 45% of their starting temperature, and then to 300 K in a few ps. VASP, in r²SCAN+rVV10 without spin, then relaxed each glass's atoms and volume at 0 K. Springs kept the hot anions from pairing. So fast a quench leaves more disorder than a real glass has, and the composition may really crystallise or unmix.", "cell": "Number 4 of 6. One cell's values scatter about the glass's.", "atoms_in_the_cell": {"Al": 9, "Hf": 29, "N": 29, "O": 28}, "structure": {"method": "A learned potential's quench, last relaxed in r²SCAN+rVV10 by our DFT code.", "cubic_cell_side_angstrom": 10.558, "positions_angstrom": {"Al": [[6.09, 3.21, 4.92], [6.17, 3.64, 8.81], [4.15, 0.55, 4.51], [0.16, 3.85, 2.16], [5.46, 3.36, 1.41], [3.99, 6.29, 5.48], [0.13, 0.83, 1.16], [9.03, 6.02, 2.05], [2.7, 8.58, 0.08]], "Hf": [[7.19, 7.31, 0.06], [3.49, 9.22, 7.11], [9.55, 9.92, 6.45], [10.19, 8.13, 8.73], [1.26, 10.08, 4.22], [6.04, 5.53, 3.23], [6.75, 7.86, 7.47], [8.71, 2.6, 7.42], [1.14, 7.14, 5.27], [0.75, 2.47, 5.17], [6.17, 0.53, 6.68], [3.3, 3.6, 4.05], [0.02, 8.46, 1.79], [8.56, 0.13, 9.57], [2.36, 3.37, 0.2], [3.78, 2.55, 7.29], [4.99, 8.41, 2.45], [8.17, 7.97, 4.23], [8.54, 3.93, 10.26], [2.6, 5.93, 2.28], [3.92, 6.23, 8.62], [8.71, 5.06, 5.53], [0.72, 5.97, 10.45], [5.21, 0.39, 9.81], [1.26, 4.7, 7.41], [8.37, 2.66, 3.3], [1.14, 1.29, 8.58], [2.86, 0.82, 1.8], [7.6, 9.99, 1.82]], "N": [[8.08, 5.88, 3.75], [8.59, 7.9, 1.86], [2.3, 8.83, 5.5], [2.44, 3.49, 5.88], [2.92, 0.64, 7.71], [3.11, 7.77, 1.68], [1.24, 10.2, 2.14], [6.34, 3.32, 3.07], [7.9, 4.21, 8.24], [10.47, 0.62, 5.23], [4.96, 1.93, 5.47], [6.72, 8.95, 3.41], [5.63, 1.85, 8.23], [2.54, 5.79, 4.28], [0.4, 6.07, 2.02], [6.94, 0.63, 0.13], [6.56, 3.78, 0.04], [9.45, 10.12, 0.75], [2.52, 1.36, 4.02], [7.84, 3.11, 5.47], [0.87, 8.08, 10.41], [2.65, 6.15, 6.97], [0.11, 2.82, 7.11], [2.67, 5.44, 10.2], [10.43, 10.21, 8.33], [10.39, 8.42, 4.06], [2.03, 3.57, 2.32], [1.5, 1.44, 0.06], [8.16, 8.48, 9.01]], "O": [[0.04, 5.49, 5.94], [6.02, 8.9, 0.71], [4.7, 4.35, 8.11], [7.72, 6.67, 6.21], [5.04, 4.7, 5.06], [4.18, 2.25, 0.7], [10.09, 2.11, 2.16], [0.3, 3.96, 0.21], [7.91, 0.81, 3.2], [4.85, 7.38, 6.76], [3.58, 10.15, 0.28], [5.61, 9.71, 8.12], [4.89, 6.99, 4.01], [10.1, 3.71, 4.09], [8.85, 4.19, 1.85], [4.35, 4.65, 2.22], [5.96, 6.78, 9.07], [2.26, 3.19, 8.62], [8.11, 0.65, 7.4], [3.32, 8.21, 8.98], [0.09, 6.01, 8.56], [7.62, 9.24, 6.02], [4.78, 9.94, 5.69], [4.34, 10.37, 2.9], [6.09, 6.54, 1.58], [10.33, 8.05, 6.74], [8.83, 5.98, 0.1], [9.23, 2.08, 9.44]]}}, "density": {"method": "The volume that VASP's r²SCAN+rVV10 gave after the learned potential's quench.", "known_error": "It was 4% from the measured density (root mean square) in 45 oxide glasses and dense films.", "g_per_cm3": 8.85}, "thermal_conductivity": {"method": "Calculated by the harmonic theory of Allen and Feldman, in r²SCAN+rVV10 without spin, by our plane-wave PAW DFT code. That relaxed the cell's atoms again at its volume, to 0.003 eV/Å, and found its force constants by perturbation theory, at 500 eV and Γ. They were interpolated to 4×4×4 wavevectors, with the long-ranged forces of the Born charges. A mode's diffusivity sums its couplings to the others by the heat flux, and we gave that sum's delta function a Gaussian's standard deviation of 1.3 meV, which is four spacings of the lower half of the modes. The modes have Bose–Einstein statistics, and the structure is frozen at every temperature. Anharmonicity, the long free paths of sound waves, any electrons' heat and a film's interfaces are left out.", "known_error": "It usually reads low, and it failed its check on films. For about 55 bulk oxide glasses at room temperature, it gave a median 0.8 of the measured value, and 0.65 to 1.1 for eight in ten. About a quarter of those were measured as diffusivities, which we multiplied by our own heat capacities. For 19 oxide and nitride films the median was 0.8 too, but that range was 0.5 to 1.6, and it predicted the changes between one laboratory's films no better than assuming none. In–Zn and In–Ga–Zn oxides read 0.45 to 0.75, and no oxide of Hf or Zr could be checked. Other temperatures are nearly unchecked, and the cold values can be much lower still, as Si₃N₄'s was at 100 K.", "at_300_k_w_per_m_k": 0.78, "along_x_y_and_z_at_300_k_w_per_m_k": [0.754, 0.859, 0.726], "by_temperature_w_per_m_k": {"100 K": 0.366, "150 K": 0.505, "200 K": 0.621, "250 K": 0.712, "300 K": 0.78, "400 K": 0.867, "500 K": 0.917, "600 K": 0.948}}, "dielectric_response": {"method": "Perturbation theory in r²SCAN+rVV10 by our DFT code, on a shifted 2×2×2 mesh, with the ions' part from the harmonic modes at Γ. One soft mode can dominate that part in a cell.", "known_error": "These weren't themselves checked against measurements. In 356 oxide cells both constants were a median 2% above those of a method in VASP, whose static constant erred by about 25% against measured oxides. That one was 1.6 to 1.8 times too high for five of nine films with much La or Zr, and only 0.4 to 0.6 of the four highest measured constants, those of Nb₂O₅, SrTa₂O₆, LaLuO₃ and a bismuth borate.", "electronic_dielectric_constant": 5.7, "static_dielectric_constant": 23.4, "mean_born_charges_e": {"Al": 2.89, "Hf": 4.82, "N": -3.19, "O": -2.62}}, "run_times": ["r²SCAN+rVV10 relaxation, perturbation theory with a field and Allen–Feldman sums in our DFT code (95 atoms): 519 s on 16 vCPUs (AMD EPYC)."]}